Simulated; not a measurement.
{"formula": "Na5V3F14", "space_group": "Cccm", "property": "dielectric response", "method": {"name": "r²SCAN+U (U = 1 eV on V) finite displacements for the vibrations and the Born charges, by forces and Berry phases, and HSE06 perturbation theory for the electronic permittivity, at 0 K, in its magnetic order", "program": "dft", "known_error": "In our tests of this method on magnetic insulators in which HSE06 gave a value, most of them with a U, the electronic permittivity was typically 5% from the measured one (12 crystals, whose mean errors reached 10%), and the static one typically 7% (15, many measured at room temperature, whose mean errors reached 21%)."}, "notes": ["Perturbation theory here doesn't take r²SCAN with spin, so the electronic permittivity is HSE06's, on the same structure.", "The indices and the reflectance, at normal incidence, hold well below the gap and above the vibrations, and the polarisability is by Clausius and Mossotti's relation. A single permittivity is a mean over directions, and the single index and the reflectance follow from the mean electronic permittivity. The principal indices are listed lowest first, and the birefringence is their spread.", "Tensors have x along a and y in the plane of a and b, and a Born tensor is that of the atom at its site's listed position, with a row for each direction of the field. An element's sites are numbered in the structure's order.", "The listed frequencies are harmonic, at Γ and transverse, with each degenerate set given once, and a negative one is imaginary. Stability away from Γ wasn't calculated.", "The remaining notes are on the crystal's structure and ground state.", "The crystal's structure is within 0.1 Å of space group P4/mnc.", "In our tests on five chlorides and bromides, the gap in r²SCAN with a U was up to 1.5 eV too narrow. We have tested no fluoride, whose gap may be several eV too narrow.", "r²SCAN+U can choose the wrong magnetic order, or give one to a crystal that really has none.", "With a U, an order of the d orbitals can distort a crystal far more than it really does."], "caution": "The crystal's structure or ground state is in some doubt; see the notes after the results.", "values": {"static_permittivity": null, "electronic_permittivity": 2.09, "ionic_permittivity": null, "refractive_index": 1.44, "principal_refractive_indices": [1.442, 1.445, 1.446], "birefringence": 0.004, "reflectance_below_the_gap": 0.033, "electronic_polarisability_Å3_per_formula_unit": 17.4, "static_permittivity_tensor": null, "electronic_permittivity_tensor": [[2.09, 0, 0], [0, 2.08, 0], [0, 0, 2.09]], "born_charges_e": [{"site": "Na1", "mean": 1.19, "tensor": [[1.29, -0.05, 0], [0.05, 1.29, 0], [0, 0, 0.98]]}, {"site": "Na2", "mean": 1.12, "tensor": [[1.15, 0, 0], [0, 0.97, 0.12], [0, 0.04, 1.23]]}, {"site": "Na3", "mean": 1.12, "tensor": [[0.97, 0, 0.14], [0, 1.15, 0], [0.05, 0, 1.22]]}, {"site": "V1", "mean": 3.1, "tensor": [[3.1, 0.24, 0], [-0.05, 3.05, 0], [0, 0, 3.15]]}, {"site": "V2", "mean": 3.09, "tensor": [[3.05, -0.02, 0], [-0.31, 3.04, 0], [0, 0, 3.19]]}, {"site": "V3", "mean": 3.21, "tensor": [[3.38, -0.05, 0], [0.55, 3.01, 0], [0, 0, 3.23]]}, {"site": "F1", "mean": -1.1, "tensor": [[-0.84, 0.02, 0], [0.03, -0.77, 0], [0, 0, -1.7]]}, {"site": "F2", "mean": -1.11, "tensor": [[-1.45, -0.71, 0], [-0.73, -1.29, 0], [0, 0, -0.57]]}, {"site": "F3", "mean": -1.07, "tensor": [[-1.35, 0.62, 0], [0.65, -1.31, 0], [0, 0, -0.55]]}, {"site": "F4", "mean": -1.06, "tensor": [[-0.86, -0.18, -0.23], [-0.2, -1.09, -0.37], [-0.26, -0.39, -1.22]]}, {"site": "F5", "mean": -1.06, "tensor": [[-1.08, 0.2, -0.37], [0.19, -0.88, 0.25], [-0.39, 0.27, -1.23]]}], "infrared_active_frequencies_cm-1": [-25, -18, -16, 23, 27, 32, 37, 48, 85, 86, 89, 90, 93, 110, 113, 115, 117, 128, 148, 149, 170, 176, 182, 194, 194, 198, 200, 213, 228, 230, 231, 231, 240, 242, 254, 268, 277, 286, 292, 292, 296, 299, 300, 316, 321, 453, 457, 466, 470, 496, 505, 526, 533, 541, 549, 554, 554, 555, 560, 562], "permittivity_that_each_adds": null, "other_optical_frequencies_cm-1": [-64, -59, -35, -26, 34, 46, 49, 50, 64, 65, 95, 103, 104, 106, 133, 136, 137, 151, 152, 157, 170, 173, 189, 199, 201, 202, 210, 218, 218, 221, 226, 227, 236, 239, 245, 246, 250, 250, 261, 266, 268, 271, 277, 281, 282, 288, 292, 298, 300, 313, 324, 326, 436, 437, 449, 453, 454, 477, 484, 490, 507, 527, 534, 537, 572, 576, 600, 601, 623], "highest_polar_longitudinal_frequency_cm-1": 650}, "structure": {"cell": {"a": 10.284, "b": 10.331, "c": 10.342}, "sites": [["Na", "4e", 0.25, 0.25, 0], ["Na", "8g", 0.2199, 0, 0.25], ["Na", "8h", 0, 0.2786, 0.25], ["V", "4c", 0, 0, 0], ["V", "4d", 0, 0.5, 0], ["V", "4f", 0.25, 0.75, 0], ["F", "8k", 0.25, 0.25, 0.3156], ["F", "8l", 0.0789, 0.6767, 0], ["F", "8l", 0.1778, 0.9256, 0], ["F", "16m", 0.0711, 0.1141, 0.1282], ["F", "16m", 0.1125, 0.4274, 0.1283]], "relaxed_in": "r²SCAN+U (U = 1 eV on V)", "starting_structure": "a calculated one from the Materials Cloud three-dimensional crystals database, as copied in the data set Massive Atomic Diversity"}, "ground_state": {"method": "r²SCAN+U", "program": "dft", "energy_above_hull_meV_per_atom": 10, "magnetic_order": "antiferromagnetic", "kind_of_order_is_decided_in_this_method": false}, "notes_on_the_results": {"notes": ["The static permittivity is too unsure to count as a result. A vibration at Γ is imaginary, at 64i cm⁻¹, so in r²SCAN+U the crystal would distort, unless zero-point motion or heat holds it. The ions' response holds only at a minimum. Moving the atoms along the vibration at 64i cm⁻¹ would lower the space group to C2/c. From the electrons and the real vibrations alone, the static permittivity would be 48.0 along a, 13.0 along b and 16.4 along c, with a mean of 25.8. That leaves out a polar vibration that came out imaginary or at zero, so a real crystal's value may be far higher for a field along that vibration's dipole.", "The lowest optical vibration's kinetic energy is 85% F and 15% Na, and the highest one's 57% F and 42% V.", "By site, the lowest vibration's kinetic energy is 36% F3, 31% F1, 14% Na2 and 11% F4.", "The structure's symmetry forbids piezoelectricity.", "For comparison, the crystal was relaxed again and calculated wholly in PBEsol, with a U of 2.4 eV on V. Its volume there is 1.7% larger, and its space group is P4/mnc. Its gap on the k-mesh is then 1.77 eV. That gives a mean electronic permittivity of 2.29 and no firm static one, with the lowest vibration at 61i cm⁻¹. That relaxation, and any run in PBEsol with phonons or Berry phases, count in this record's times, but not in its values.", "The remaining notes are on the crystal's structure and ground state.", "The crystal's relaxation began in space group P4/mnc with 44 atoms in the primitive cell, and didn't keep that symmetry.", "The magnetic order is undecided, since the lowest states are too close to rank with confidence."]}, "run_times": {"this_property": ["r²SCAN+U finite-difference Γ-point phonons with their ground state (44 atoms, 32 k-points, spin-polarised): 54 min on 16 vCPUs (AMD EPYC).", "r²SCAN+U single point with Berry-phase polarisation, 39 runs (44 atoms, 48 k-points, spin-polarised): 26 s to 4.4 min each on 16 vCPUs, summing to 65 min.", "HSE06 single point (44 atoms, 8 k-points, spin-polarised): 19 min on 16 vCPUs (Intel Xeon).", "HSE06 DFPT permittivity and Born charges with their ground state (44 atoms, 8 k-points, further k-points of its own for the field's response, spin-polarised): 13 min on 32 vCPUs (AMD EPYC).", "PBEsol+U single point, 3 runs (44 atoms, spin-polarised): from 19 s (32 k-points) to 32 s (72 k-points) on 16 vCPUs, summing to 80 s.", "PBEsol+U search for the lowest filling of the orbitals (44 atoms, 4 k-points, spin-polarised, light settings): 15 min on 4 vCPUs (Intel Xeon).", "PBEsol+U relaxation (44 atoms, 32 k-points, spin-polarised, 7 steps): 96 s on 16 vCPUs (Intel Xeon).", "PBEsol+U single point with band energies, 2 runs (44 atoms, 72 k-points, spin-polarised): 55 s (bands at 67 k-points) and 86 s (bands at 36 k-points) on 16 vCPUs.", "PBEsol+U DFPT Γ-point phonons, permittivity and Born charges with their ground state (44 atoms, 32 k-points, 32-point k-mesh for the field's response in a reduced basis, spin-polarised): 2.9 h on 32 vCPUs (Intel Xeon).", "Together these used 140 vCPU-hours."]}}